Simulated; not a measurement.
{"formula": "ZrW2O8", "space_group": "P2_13", "property": "the gap in a hybrid whose exact exchange follows the crystal's screening at every distance", "method": {"name": "a range-separated dielectric-dependent hybrid, starting from the crystal as relaxed in r²SCAN", "program": "dft", "run_in": "DD-RSH-CAM with spin–orbit coupling", "in_general": "DD-RSH-CAM (Chen et al., 2018, Phys. Rev. Materials 2, 073803) has full exact exchange at short range, and at long range a share 1/ε∞, by r²SCAN. Elements beyond Ni bring spin–orbit coupling, except beside some lanthanides. Zero-point motion is omitted. On 37 semiconductors without O or Cu, at measured cells, its mean error was 0.16 eV, and plain HSE06's 0.22. Many oxides' gaps are 0.5 to 1 eV too wide. The DFT code gives the permittivity, the screening and the levels. Our own scripts fit the range, and find the band edges, taking levels between the k-mesh's points from a like hybrid of shorter range.", "caveats": ["Where a band edge is made of d levels whose shell isn't full, DD-RSH-CAM's gap can be far too wide: by 1 to 3 eV in the monoxides from MnO to NiO (Liu et al., 2020, J. Phys.: Condens. Matter 32, 015502). In our tests it is 0.7 eV too wide in TiO₂, whose shell is empty, and in LiCoO₂, whose cobalt has no moment, it is 6.5 eV where HSE06 gives 4.2."]}, "notes": ["The DFT code calculated the crystal as relaxed in r²SCAN, with no atom moved, and made its orbitals self-consistent in the dielectric-dependent hybrid DD-RSH-CAM. Here its share of exact exchange falls from 100% at short range to 29.6% at long range, and the rest is PBE's. The share is half way down when two electrons are 0.39 Å apart.", "The share at long range is the inverse of the electronic permittivity, which by perturbation theory in r²SCAN is 3.38.", "Where a band edge is made of d levels whose shell isn't full, DD-RSH-CAM's gap can be far too wide: by 1 to 3 eV in the monoxides from MnO to NiO (Liu et al., 2020, J. Phys.: Condens. Matter 32, 015502). In our tests it is 0.7 eV too wide in TiO₂, whose shell is empty, and in LiCoO₂, whose cobalt has no moment, it is 6.5 eV where HSE06 gives 4.2."], "values": {"band_gap_by_DD-RSH-CAM_in_eV": 7.16, "excess_of_the_least_direct_gap_over_the_band_gap_by_DD-RSH-CAM_in_eV": 0.06, "electronic_permittivity_by_r²SCAN": 3.38, "inverse_range_of_the_screening_in_Å⁻¹": 1.22}, "structure": {"cell": {"a": 9.21}, "sites": [["Zr", "4a", 0.2516, 0.2516, 0.2516], ["W", "4a", 0.5914, 0.5914, 0.5914], ["W", "4a", 0.8497, 0.8497, 0.8497], ["O", "4a", 0.484, 0.484, 0.484], ["O", "4a", 0.7409, 0.7409, 0.7409], ["O", "12b", 0.036, 0.8064, 0.8166], ["O", "12b", 0.0442, 0.3036, 0.188]], "relaxed_in": "r²SCAN", "starting_structure": "a measured one from the Crystallography Open Database"}, "notes_on_the_results": {"notes": ["The inverse range, μ = 1.22 Å⁻¹, is fitted to the screening, as calculated at 1790 wavevectors in the random-phase approximation on r²SCAN's bands.", "Band gap in DD-RSH-CAM, with spin–orbit coupling: 7.16 eV, indirect, from R to a point near k = (0.42, 0.08, 0). The least direct gap is 7.22 eV, at a point near k = (0.42, 0.08, 0). Without the coupling the band gap is 7.20 eV. Here k is in the reciprocal axes of the conventional cell."]}, "run_times": {"this_calculation": ["r²SCAN DFPT permittivity and Born charges with their ground state (44 atoms, 3×3×3 k-mesh, further k-points of its own for the field's response): 39 s on 16 vCPUs (AMD EPYC).", "RPA@r²SCAN dielectric matrix at one q-point with its ground state (44 atoms, 1 k-point, 3,258 empty bands, 100 eV screening cutoff): 86 s on 16 vCPUs (AMD EPYC).", "DD-RSH-CAM single point (44 atoms, 2×2×2 k-mesh): 2.2 min on 16 vCPUs (AMD EPYC).", "DD-RSH-CAM's screened stand-in single point with band energies (44 atoms, 2×2×2 k-mesh, bands at 1 k-point): 2.8 min on 16 vCPUs (AMD EPYC).", "r²SCAN+SOC single point with band energies (44 atoms, 3×3×3 k-mesh, with a search for the band edges over many further k-points): 40 s on 16 vCPUs (AMD EPYC).", "DD-RSH-CAM+SOC single point (44 atoms, 2×2×2 k-mesh): 14 min on 32 vCPUs (AMD EPYC).", "DD-RSH-CAM's screened stand-in+SOC single point with band energies (44 atoms, 2×2×2 k-mesh, bands at 3 k-points): 32 min on 32 vCPUs (Intel Xeon).", "Together these used 26 vCPU-hours."]}}